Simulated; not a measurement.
{"formula": "MgSiO3", "space_group": "R-3", "property": "relaxed structure and ground state", "method": {"name": "r²SCAN+D4", "program": "dft", "in_general": "The crystal is relaxed with density functional theory in a plane-wave PAW code, using r²SCAN+D4, with spin. That is r²SCAN, a meta-GGA functional, with the D4 correction for dispersion forces. DFT starts from a learned potential's guess (PET-MAD or PET-OMat) where that lies near the starting structure, and from the starting structure too where the guess goes far. A few collinear magnetic orders are tried wherever a moment survives, and the relaxation keeps the starting symmetry unless such an order lowers it. All this is at 0 K, for perfectly ordered crystals, without zero-point energy, spin–orbit coupling or a Hubbard U. D4 adds an attraction between pairs of atoms, whose strength goes by their elements, their numbers of neighbours and their estimated charges, and a term for triples. For many elements the pairs' strength can change abruptly with the number of neighbours, which put steps of up to 40 meV per atom in the energies of their measured crystals as we scaled the cells. Such steps turned up with Be, Na, Mg, K, Ca, Cr, Mn, Fe, Co, Ni, Rb, Sr, Tc, Ru, Pd, In, Sn, Cs, Ba, Eu, Re, Os, Tl and Pb, though seldom with some of them. Smaller ones, of up to about 7 meV per atom, also turned up with some of the other elements, most often Mo and W."}, "notes": ["The dispersion term of r²SCAN+D4 can change abruptly with an atom's number of neighbours. As we scaled measured crystals' cells, this put steps of up to 29 meV per atom in the energies of some with Mg. We didn't check this crystal or its elements' references for such a step. One could make its cell and energy wrong."], "structure": {"cell": {"a": 4.721, "c": 13.516}, "sites": [["Mg", "6c", 0, 0, 0.1405], ["Si", "6c", 0, 0, 0.3423], ["O", "18f", 0.0113, 0.3804, 0.9262]], "relaxed_in": "r²SCAN+D4", "starting_structure": "a calculated one from the Materials Project", "before_relaxation": {"space_group": "R-3", "cell": {"a": 4.787, "c": 13.729}, "sites": [["Mg", "6c", 0, 0, 0.1396], ["Si", "6c", 0, 0, 0.3421], ["O", "18f", 0.0114, 0.3815, 0.9265]]}}, "values": {"volume_Å3_per_atom": 8.7, "density_g_per_cm3": 3.83, "formation_energy_eV_per_atom": -3.016, "band_gap_eV": 7.19, "least_direct_gap_eV": 7.3, "magnetic_order": "none"}, "notes_on_the_results": {"notes": ["Relaxed MgSiO₃: space group R-3, 10 atoms in the primitive cell, 8.70 Å³ per atom, 3.83 g/cm³", "Neighbours: Mg has 6 O (3 at 1.99 and 3 at 2.16 Å) [MgO₆ octahedron, angles 71 to 101°]. Si has 6 O (3 at 1.76 and 3 at 1.83 Å) [SiO₆ octahedron, angles 81 to 97°]. O has 2 Si at 1.76 and 1.83 Å and 2 Mg at 1.99 and 2.16 Å. The shortest Mg–Si distance is 2.73 Å, Si–Si 2.74 Å and Mg–Mg 2.82 Å.", "Formation energy: −3.016 eV per atom, from hcp Mg (space group P6_3/mmc), Si (space group Fd-3m) and O₂ molecules.", "Magnetism: no moments survive from a start with parallel spins.", "Band gap (r²SCAN+D4): 7.19 eV, indirect, from a point near k = (0.07, 0.17, 0.06) to Γ. The least direct gap is 7.30 eV, at Γ. Here k is in the reciprocal axes of the conventional cell."]}, "run_times": {"this_calculation": ["r²SCAN+D4 single point, 2 runs (10 atoms): 11 s (100 k-points, spin-polarised) and 14 s (448 k-points) on 4 vCPUs (Intel Xeon).", "r²SCAN+D4 relaxation (10 atoms, 100 k-points, 7 steps): 22 s on 4 vCPUs (Intel Xeon).", "r²SCAN+D4 single point with band energies, 3 runs (10 atoms, 100 k-points): from 3 s (bands at 19 k-points) to 6 s (bands at 139 k-points) on 4 vCPUs (AMD EPYC), summing to 13 s.", "Together these used 4.0 vCPU-minutes."]}}